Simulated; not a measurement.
{"formula": "V3S2", "space_group": "I4/mmm", "property": "electric field gradients and quadrupole couplings", "method": {"name": "r²SCAN+rVV10", "program": "dft", "known_error": "In our tests on 74 crystals, none a known magnet or with a U, 83 quadrupole couplings lay typically 10% from the measured ones, but small ones can be far off, and in four salts with nearly degenerate d orbitals Fe's Mössbauer splittings were mostly 1.6 to 3 times too large."}, "notes": ["The gradients are for atoms at rest. Vzz is the tensor's principal value of largest size. A coupling is the size of eQVzz/h, for the isotope's tabulated quadrupole moment Q (Stone, IAEA, INDC(NDS)-0833, 2021). A site's number counts its element's sites in the structure's order.", "The gradients are those of the magnetic state, whose order, uneven filling of the orbitals or slight distortion can give a site a gradient or an asymmetry that the structure's symmetry forbids. Where it makes a site's atoms differ, the largest is given. An NQR line leaves out the hyperfine field of that order, which would split it.", "The remaining notes are on the crystal's structure and ground state.", "r²SCAN+rVV10 can give a metal moments that are too large, or that the real one lacks, and can choose the wrong order."], "caution": "Some of these results are doubtful; see the notes after them.", "values": {"sites": {"V1": {"Vzz_1e21_V_per_m2": 2.25, "asymmetry": 0.0, "Vzz_axis": "along c (towards a neighbouring S)", "isotope": "51V", "quadrupole_coupling_size_MHz": 2.83, "highest_NQR_line_MHz": 0.606}, "V2": {"Vzz_1e21_V_per_m2": -0.72, "asymmetry": 0.0, "Vzz_axis": "along c", "isotope": "51V", "quadrupole_coupling_size_MHz": 0.911, "highest_NQR_line_MHz": 0.195}, "S": {"Vzz_1e21_V_per_m2": 1.2, "asymmetry": 0.0, "isotope": "33S", "quadrupole_coupling_size_MHz": 2.01, "highest_NQR_line_MHz": 1.01}}}, "structure": {"cell": {"a": 3.115, "c": 15.376}, "sites": [["V", "2a", 0, 0, 0], ["V", "4e", 0, 0, 0.4011], ["S", "4e", 0, 0, 0.1603]], "relaxed_in": "r²SCAN+rVV10", "starting_structure": "a guess, made by putting other elements into a known structure and scaling its cell"}, "ground_state": {"method": "r²SCAN+rVV10", "program": "dft", "energy_above_hull_meV_per_atom": 211, "magnetic_order": "antiferromagnetic", "kind_of_order_is_decided_in_this_method": false}, "notes_on_the_results": {"notes": ["By Löwdin's projections, V1's d orbitals hold 3.96 electrons, and dxy + dx²−y² − (dxz + dyz)/2 − dz² is +0.03, with z along the axis of Vzz; V2's d orbitals hold 3.96 electrons, and dxy + dx²−y² − (dxz + dyz)/2 − dz² is −0.17, with z along the axis of Vzz. These counts move charge from anions to cations, so they compare only between sites with like neighbours, and to about 0.03 electron. A positive imbalance makes Vzz more positive, but uneven p orbitals, which aren't counted, often outweigh it.", "At S, a coarser mesh of k-points may change the gradient by up to a quarter, or by 0.04 × 10²¹ V/m² where it is small.", "The remaining notes are on the crystal's structure and ground state.", "The magnetic order is undecided, since the lowest states are too close to rank with confidence."]}, "run_times": {"this_property": ["r²SCAN+rVV10 single point with electric field gradients, 2 runs (10 atoms, spin-polarised): 35 s (1,200 k-points) and 84 s (2,646 k-points) on 16 vCPUs (AMD EPYC).", "r²SCAN+rVV10 single point (10 atoms, 576 k-points, spin-polarised): 31 s on 16 vCPUs (AMD EPYC).", "Together these used 40 vCPU-minutes."]}}